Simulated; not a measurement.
{"formula": "Sr3ZnAl", "space_group": "Cmcm", "property": "optical response and colour of a metal", "method": {"name": "r²SCAN+rVV10", "program": "dft", "known_error": "In our tests on 21 metals, its reflectance near 633 nm missed the measured one by 4 percentage points in the median, but by 19 to 28 in copper, TiN and AuAl₂, and in an earlier test by 38 in VN."}, "notes": ["The spectrum is that of independent particles, without local fields or spin–orbit coupling. The free electrons' damping isn't calculated, but taken as 0.1 eV. The transitions between bands are smeared by 0.1 eV, and their lifetimes, which would smooth peaks and dips, are left out.", "A reflectance is a flat surface's at normal incidence, and the colour is that of its mirror reflection in daylight. They and ε are means over polarisations. The film is free-standing and has that mean ε, and the sunlight is AM1.5G. The sphere is far smaller than the wavelength, and a value for a range is a mean over photon energy. The dip is the lowest clear local minimum from 390 to 750 nm, and its place is only rough.", "Local fields would change ε most for light polarised perpendicular to its layers.", "The lowest plasmon is taken as the first energy at which ε₁ rises through zero with an ε₂ under 2, or under 5 if that zero is sharp. The strongest peak of energy loss can lie far higher. Over 8 eV ε₁ often grazes zero, so the plasmon can be many eV wide, and another zero could have counted. Its energy hasn't been tested against measurement."], "structure": {"cell": {"a": 5.612, "b": 21.974, "c": 5.61}, "sites": [["Sr", "4c", 0, 0.077, 0.25], ["Sr", "4c", 0, 0.2494, 0.25], ["Sr", "4c", 0, 0.4215, 0.25], ["Zn", "4c", 0, 0.6624, 0.25], ["Al", "4c", 0, 0.8389, 0.25]], "relaxed_in": "r²SCAN+rVV10", "starting_structure": "a guess, made by putting other elements into a known structure and scaling its cell"}, "values": {"unscreened_plasma_energy_of_free_electrons_eV": 2.64, "least_unscreened_plasma_energy_over_polarisations_eV": 2.57, "polarisation_of_plasmon_and_onset": "none, as they are those of the mean ε", "lowest_plasmon_eV": 9.35, "interband_onset_eV": null, "reflectance_percent": {"450 nm": 56, "550 nm": 53, "633 nm": 63, "650 nm": 64}, "permittivity_at_633_nm": {"ε1": -7.4, "ε2": 9.4}, "dip_in_reflectance": {"wavelength_nm": 520, "reflectance_percent": 49}, "interband_ε2": {"0.5 eV": 78, "0.75 eV": 46, "1 eV": 26, "1.25 eV": 18, "1.5 eV": 16, "2 eV": 9.0, "3 eV": 4.4, "5 eV": 3.6}, "plasmonic_quality_−ε1/ε2_at_633_nm": 0.78, "colour_CIELAB": {"L*": 79, "a*": 8, "b*": -1, "C*": 8}, "sunlight_absorbed_by_an_opaque_piece_percent": 37, "daylight_through_a_10_nm_film_percent": 45, "width_of_hyperbolic_range_eV": 0.0, "absorption_of_a_small_sphere_in_water_um2_per_um3": {"400 to 700 nm": 37, "700 to 1350 nm": 7.0}, "mean_interband_ε2_from_800_to_2500_nm": 33}, "ground_state": {"method": "r²SCAN+rVV10", "program": "dft", "energy_above_hull_meV_per_atom": 46, "magnetic_order": "none"}, "notes_on_the_results": {"notes": ["The free electrons' plasma energy is 2.64 eV (2.6 along a, 2.7 along b and 2.6 along c). With the transitions between bands, the lowest plasmon lies at 9.35 eV, where the mean ε₁ rises through zero and ε₂, with the free electrons' part, is 0.53.", "Up to 8 eV, the mean ε₂ of the transitions between bands has a local peak of 4.2 at 4.7 eV. It is already over 1 at 0.3 eV, the lowest energy that is looked at, so no onset is given. A clear window, in which it stays under 1 just above the plasmon, is looked for only where the plasmon lies under 5 eV.", "At 633 nm, depending on the polarisation, it reflects 62% along a, 65% along b and 61% along c, a contrast of 3 points by the unrounded values.", "Between 0.5 and 5 eV, a small sphere of it in water absorbs with its most prominent peak at 3.18 eV, where its cross-section for each volume is 96 μm² per μm³ and ε is −3.1 + 3.0i for the polarisation that absorbs most. By 5 eV that cross-section has risen further, to 129. The sphere's plasmon needs ε₁ near −3.5 and a small ε₂."]}, "run_times": {"this_property": ["r²SCAN+rVV10 single point with independent-particle optics (10 atoms, 160 k-points, 40-point k-mesh for the optics, 168 bands, k·p interpolation between the k-points): 72 s on 4 vCPUs (AMD EPYC)."]}}